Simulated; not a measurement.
{"formula": "Mg4Ta2O9", "space_group": "P-3c1", "property": "the electronic and static permittivities, Born charges and optical vibrations at Γ", "method": {"name": "the dielectric response, starting from the crystal as relaxed in revPBE", "program": "our DFT code", "run_in": "revPBE", "as_run": ["Our DFT code calculated the response to a field and the vibrations at Γ by perturbation theory in revPBE, for the relaxed crystal."], "by_quantity": ["birefringence: revPBE, of the electrons alone, at long wavelengths; in size", "refractive index: revPBE, of the electrons alone, at long wavelengths"], "in_general": "Perturbation theory gives the electronic permittivity and, except in most magnets, the Born charges. Where it can't take the ground state's functional, another stands in. Harmonic vibrations give the ions' part. Against measurements, r²SCAN's electronic permittivity was typically 5% off (HSE06's 2%), at worst 31% high or 66% low, and the top frequency 3%. Across 120 crystals, r²SCAN's static permittivity was typically 4% off below 20, and 21% above. Our DFT code gives the electrons' response and force constants. A repeat uses VASP. Our own scripts take slopes where runs give only forces or Berry phases, impose symmetry and sum rules, find the modes, and apply Gonze and Lee's formulas."}, "notes": ["Our DFT code calculated the response to a field and the vibrations at Γ by perturbation theory in revPBE, for the relaxed crystal."], "structure": {"cell": {"a": 5.244, "c": 14.281}, "sites": [["Mg", "4d", "1/3", "2/3", 0.0168], ["Mg", "4d", "1/3", "2/3", 0.3083], ["Ta", "4c", 0, 0, 0.1431], ["O", "6f", 0.2872, 0, 0.25], ["O", "12g", 0.0286, 0.3436, 0.9149]], "relaxed_in": "revPBE", "starting_structure": "a measured one from the Crystallography Open Database"}, "values": {"electronic_permittivity": 3.78, "static_permittivity": 13.8, "refractive_index": 1.945, "birefringence": 0.017, "lowest_optical_vibration_at_Γ_in_cm⁻¹": 70, "highest_vibration_at_Γ_without_the_longitudinal_shift_in_cm⁻¹": 776, "highest_vibration_at_Γ_with_the_longitudinal_shift_in_cm⁻¹": 776}, "notes_on_the_results": {"notes": ["Electronic permittivity ε∞, with the ions held: 3.81 in the plane of a and b and 3.74 along c, with a mean of 3.78. Well below the gap and above the vibrations, the mean gives a refractive index of 1.945, and the birefringence is 0.017, with the lower index for a field along c.", "Born charges in e, as means over directions: Mg1 +2.53, Mg2 +2.11 (principal values +1.57, +2.38 and +2.38), Ta +5.07, O1 −2.14 (principal values −2.68, −2.37 and −1.37), O2 −2.17 (principal values −3.59, −1.61 and −1.31).", "Static permittivity, with the ions free and the cell held: 13.1 in the plane of a and b and 15.2 along c, with a mean of 13.8. Of the 10.0 that the ions add to the mean, 2.82 comes from the vibration at 271 cm⁻¹ (kinetic energy 78% O and 13% Mg), 1.96 from that at 279 cm⁻¹ (52% O and 46% Mg) and 0.89 from that at 354 cm⁻¹ (87% O and 12% Mg). The lowest vibration that adds 0.1 or more is at 70 cm⁻¹ (71% Ta, 15% O and 14% Mg), and adds 0.14. The polar vibrations' mean frequency, weighted by what each adds and taken over inverse squares, is 274 cm⁻¹.", "Optical vibrations at Γ, without the longitudinal shift, run from 70 to 776 cm⁻¹, and number 87. The lowest one's kinetic energy is 71% Ta, 15% O and 14% Mg, and the highest one's 97% O. With the field that a long polar wave brings, the polar vibrations reach 766 cm⁻¹ at most, so the highest frequency is still the 776 of one that isn't polar."]}, "run_times": {"this_calculation": ["Our DFT code, revPBE DFPT Γ-point phonons, permittivity and Born charges with their ground state (30 atoms, 36 k-points, 36-point k-mesh for the field's response in a reduced basis): 4.5 min on 16 vCPUs (AMD EPYC)."]}}